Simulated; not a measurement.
{"formula": "TiPdSn", "space_group": "F-43m", "property": "lattice thermal conductivity", "of": {"temperature_K": 300}, "method": {"name": "the phonons' Boltzmann equation with three-phonon, four-phonon and isotope scattering, and wave-like tunnelling between branches, on forces from r²SCAN", "program": "The DFT code, phono3py 4.13 and FourPhonon 1.3, with our own scripts for the force constants", "known_error": "In our test of r²SCAN near 300 K on 44 crystals that are bonded in three dimensions, it lay typically 13% above single crystals' measured values and 50% above polycrystals', and one in ten was off by a factor of 2."}, "notes": ["The conductivity is a mean over directions, for the perfect lattice as it is at 0 K, whether or not that survives to this temperature.", "The force constants were fitted to the forces in 78 randomly displaced supercells, with Born charges found by perturbation theory with r²SCAN.", "The strongest bonds set the cubic forces' share, which says little of a loosely held atom.", "The carriers' medians are weighted by the heat that each mode carries, and that of the free path needn't be the product of the other two. These medians follow whichever modes still carry the heat, so more scattering can raise them.", "Branches are counted from the lowest at each wavevector.", "The phonons' mesh has 4,913 wavevectors, and a listed mode's share of the heat is that of all its equivalent wavevectors together. The modes nearest Γ also stand for the longer waves that the mesh misses, so their shares, and those of the lowest frequencies, depend on the mesh.", "The grains' walls are taken to scatter every phonon.", "The crystal is taken as perfectly ordered, and any mixing of its elements on one kind of site, as in a solid solution, would usually lower the conductivity, and greatly if their masses differ widely.", "Wavevectors q are in the reciprocal axes of the conventional cell.", "The values leave out spin–orbit coupling.", "The remaining notes are on the crystal's structure and ground state.", "In an intermetallic compound, boride, carbide or silicide of a transition metal, the gap in r²SCAN can be too wide as well as too narrow."], "values": {"conductivity_W_per_m_K": 15, "isotopically_pure_conductivity_W_per_m_K": 15, "conductivity_in_100_nm_grains_W_per_m_K": 7.0, "frequency_below_which_heat_is_carried_in_100_nm_grains_cm-1": {"50%": 75, "90%": 167}, "percent_of_heat_by_the_lowest_three_branches_in_100_nm_grains": 89, "lattice_thermal_diffusivity_mm2_per_s": 7.3, "isochoric_heat_capacity_MJ_per_m3_K": 1.99, "heat_carriers": {"median_free_path_nm": 95, "median_speed_km_per_s": 2.5, "median_lifetime_ps": 31, "percent_of_heat_capacity_that_carries_half_the_heat": 1.4}, "frequency_below_which_heat_is_carried_cm-1": {"50%": 59, "90%": 116}, "percent_of_heat_by_frequency_cm-1": {"0 to 20": 11, "20 to 40": 17, "40 to 60": 23, "60 to 80": 22, "80 to 100": 11, "100 to 120": 8, "120 to 140": 3, "140 to 160": 0, "160 to 180": 2, "over 180": 3}, "percent_of_heat_by_branch": {"1": 28, "2": 27, "3": 39, "4": 2, "5": 1, "6": 2, "7 to 9": 1}, "modes_that_carry_the_most_heat": [{"branch": 3, "at": "q = (3/17, 1/17, 1/17)", "equivalent_wavevectors": 24, "frequency_cm-1": 53, "speed_km_per_s": 4.8, "lifetime_ps": 63, "percent_of_heat": 4.5}, {"branch": 3, "at": "q = (1/17, 1/17, 1/17)", "equivalent_wavevectors": 8, "frequency_cm-1": 29, "speed_km_per_s": 5.2, "lifetime_ps": 110, "percent_of_heat": 4.2}, {"branch": 3, "at": "q = (2/17, 2/17, 0)", "equivalent_wavevectors": 12, "frequency_cm-1": 46, "speed_km_per_s": 4.9, "lifetime_ps": 78, "percent_of_heat": 3.1}, {"branch": 1, "at": "q = (2/17, 0, 0)", "equivalent_wavevectors": 6, "frequency_cm-1": 18, "speed_km_per_s": 2.8, "lifetime_ps": 390, "percent_of_heat": 3.1}, {"branch": 2, "at": "q = (2/17, 0, 0)", "equivalent_wavevectors": 6, "frequency_cm-1": 18, "speed_km_per_s": 2.8, "lifetime_ps": 390, "percent_of_heat": 3.1}, {"branch": 1, "at": "q = (1/17, 1/17, 1/17)", "equivalent_wavevectors": 8, "frequency_cm-1": 14, "speed_km_per_s": 2.5, "lifetime_ps": 300, "percent_of_heat": 2.6}, {"branch": 2, "at": "q = (1/17, 1/17, 1/17)", "equivalent_wavevectors": 8, "frequency_cm-1": 14, "speed_km_per_s": 2.5, "lifetime_ps": 300, "percent_of_heat": 2.6}, {"branch": 3, "at": "q = (2/17, 0, 0)", "equivalent_wavevectors": 6, "frequency_cm-1": 31, "speed_km_per_s": 4.8, "lifetime_ps": 95, "percent_of_heat": 2.2}], "heat_capacity_weighted_anharmonic_linewidth_percent_of_frequency": 0.57, "cubic_forces_at_classical_thermal_displacements_percent_of_harmonic": 16, "four_phonon_percent_of_heat_carrying_phonons_scattering": 5, "tunnelling_percent_of_conductivity": 0}, "structure": {"cell": {"a": 6.17}, "sites": [["Ti", "4a", 0, 0, 0], ["Pd", "4c", 0.25, 0.25, 0.25], ["Sn", "4b", 0.5, 0.5, 0.5]], "relaxed_in": "r²SCAN", "starting_structure": "a calculated one from the Materials Project"}, "ground_state": {"method": "r²SCAN", "program": "dft", "energy_above_hull_meV_per_atom": 0, "magnetic_order": "none"}, "notes_on_the_results": {"notes": ["The conductivity would be 5% higher without four-phonon scattering, and 4% lower in the relaxation-time approximation.", "Our own correction for the longest sound waves, which phono3py's mesh samples poorly, gives 9% of the conductivity.", "By the fitted force constants, the lowest optical mode at Γ is 190 cm⁻¹, with 57% of its kinetic energy on Sn, 29% on Pd and 15% on Ti; and the lowest mode of the waves that double the cell, at L, is 85 cm⁻¹, moving the atoms mostly across the wavevector, with 48% of its kinetic energy on Pd and 47% on Sn. A mode can be low because its atoms are heavy, so these shares needn't show which atom is held most loosely.", "A separate calculation of its harmonic spectrum, by frozen waves, found no imaginary mode at its own wavevectors."]}, "run_times": {"this_property": ["Drawing of randomly displaced supercells: 1 s on 4 vCPUs (AMD EPYC).", "r²SCAN single point, 76 runs: from 16 s (18 atoms, 18 k-points) to 43 s (30 atoms, 16 k-points) on 4 vCPUs (AMD EPYC), summing to 34 min.", "r²SCAN single point, 6 runs (30 atoms): from 13 s (18 k-points) to 22 s (36 k-points) on 16 vCPUs (AMD EPYC), summing to 1.8 min.", "r²SCAN DFPT permittivity and Born charges with their ground state (3 atoms, 7×7×7 k-mesh, further k-points of its own for the field's response): 13 s on 4 vCPUs (AMD EPYC).", "phono3py and FourPhonon, phonon Boltzmann transport with three-phonon scattering and randomly sampled four-phonon processes, after a fit of force constants to given forces (3 atoms, 4,913 three-phonon q-points): 95 s on 16 vCPUs (AMD EPYC).", "Together these used 3.2 vCPU-hours."]}}